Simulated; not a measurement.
{"formula": "Tb3Fe5O12", "space_group": "Ia-3d", "property": "the elastic constants, and the bulk, shear and Young's moduli, in a hybrid", "method": {"name": "small strains in a hybrid, starting from the crystal as relaxed in B3LYP", "program": "dft", "run_in": "B3LYP", "as_run": ["The DFT code strained the relaxed crystal in B3LYP. Its stresses aren't corrected for its coarse k-mesh, since r²SCAN may not hold this insulator's state."], "in_general": "The crystal is strained slightly along each independent direction, in the hybrid that relaxed it and its own magnetic order. Each cell's atoms are relaxed on a coarse k-mesh, and r²SCAN's change of stress on a fine one corrects for that, except in a magnetic or correlated insulator, or where a strain nearly closes r²SCAN's gap. The moduli are Hill's means at 0 K. The DFT code relaxes the crystal and each strained cell's atoms, and gives the stresses. Our own scripts combine them and fit the constants.", "caveats": ["Our PAW files hold the 4f electrons of Tb in the core, as those of a trivalent ion, so its 4f moments and levels are left out unless a method treats that shell by name."]}, "caution": "Some of these results are doubtful; see the notes after them.", "values": {"bulk_modulus_in_GPa": 157, "shear_modulus_in_GPa": 77, "Young's_modulus_in_GPa": 199}, "structure": {"cell": {"a": 12.505}, "sites": [["Tb", "24c", 0.125, 0, 0.25], ["Fe", "16a", 0, 0, 0], ["Fe", "24d", 0.375, 0, 0.25], ["O", "96h", 0.0273, 0.0554, 0.6507]], "relaxed_in": "B3LYP", "starting_structure": "a measured one from the Crystallography Open Database"}, "notes_on_the_results": {"notes": ["The DFT code strained the relaxed crystal in B3LYP. Its stresses aren't corrected for its coarse k-mesh, since r²SCAN may not hold this insulator's state.", "Elastic constants in GPa (atoms relaxed under strains of about 1%): C₁₁ = 260, C₁₂ = 106, C₄₄ = 77.1.", "A polycrystal, by Hill's mean: bulk modulus 157 GPa, shear modulus 77.2 GPa, Young's modulus 199 GPa, Poisson's ratio 0.29."]}, "run_times": {"this_calculation": ["B3LYP relaxation in a fixed cell for the elastic constants, 3 runs (80 atoms, 2 k-points, spin-polarised): from 7.1 min (1 step) to 29 min (7 steps) on 32 vCPUs (AMD EPYC), summing to 55 min."]}}